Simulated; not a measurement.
{"material": "amorphous Al₄₁Hf₂₀Te₃₉ oxide", "family": "optical oxide films and glasses", "design": {"base": "Al", "second": "Te", "second_percent": 39, "third": "Hf", "third_percent": 20, "fourth": null, "fourth_percent": 0}, "nominal_atomic_percent": {"Al": 14.67, "Hf": 7.16, "O": 64.22, "Te": 13.95}, "method": "One cell of this glass, which learned potentials quenched from the melt and DFT then relaxed. One cell's values scatter about the glass's. Springs kept the hot anions from pairing. So fast a quench leaves more disorder than a real glass has, and the composition may really crystallise or unmix. VASP then calculated the cells in r²SCAN+rVV10 at one k-point, without spin. A cell counts as relaxed if no force is over 0.15 eV/Å. A learned potential proposes how the ions follow a strain or a field, and directions in which it slides are pinned. That can leave one cell's modulus a fifth too high. The moduli are Voigt's averages, an upper bound. Neighbours are counted within 1.32 times the cation's usual distance to its three nearest anions, and their means are over the cations. The mean bond length averages each kind of bond's median. The formation energy is from the elements' crystals and molecules, whose runs had their own cutoff and k-meshes, with no correction. The electrons' responses are plain r²SCAN's. The spectrum is of independent electrons on a finer mesh, with the empty bands raised by HSE06's shift. Tauc's line is fitted where α is 30,000 to 200,000 per cm, and no gap is given where it ends well below the cells' lowest transitions. The index is at 633 nm, from ε∞ in a finite field, with that spectrum's dispersion.", "check_against_measurements": {"summary": "Against measurements on dense films and bulk glasses of oxides and oxynitrides, this method's mean error, and its root-mean-square error in a change, were: density 1% low and 5% (45 cases); Young's modulus 18% low and 21% (29 cases); index 1% high and 3% (34 cases); dielectric constant κ 3% low and 37% (76 cases); Tauc gap 13% low and 23% (31 cases, and 1 with no value). Over amorphous materials of all sorts, they were 1% high and 2% for 50 bond lengths, and 1% high and 13% for 53 coordination numbers. No formation energy or thermal conductivity was compared.", "properties": {"density": {"bar": "met", "least_change_taken_as_resolved": "12%"}, "Young's modulus": {"bar": "missed, with an error in a change of 21% (23% among films), against a bar of 11% and 64% for predicting no change", "least_change_taken_as_resolved": "26%"}, "refractive index": {"bar": "missed, with an error in a change of 4.1% among films, against a bar of 3.5% and 19% for predicting no change", "least_change_taken_as_resolved": "7%"}, "dielectric constant κ": {"bar": "missed, with an error in a change of 37% (45% among films), against a bar of 15% and 90% for predicting no change", "least_change_taken_as_resolved": "57%"}, "Tauc gap": {"bar": "missed, with an error in a change of 23%, against a bar of 9% and 39% for predicting no change", "least_change_taken_as_resolved": "26%"}, "mean bond length": {"bar": "missed, with an error in a change of 2.7% among films, against a bar of 2% and 22% for predicting no change", "least_change_taken_as_resolved": "4%"}, "mean coordination number": {"bar": "missed, with an error in a change of 13% (15% among films), against a bar of 10% and 69% for predicting no change", "least_change_taken_as_resolved": "17%"}}}, "atoms_in_the_cell": {"Al": 16, "Hf": 7, "O": 66, "Te": 14}, "density_g_per_cm3": 5.4, "youngs_modulus_gpa": 87.055, "mean_coordination": 4.541, "mean_bond_length_angstrom": 1.923, "formation_energy_ev_per_atom": -2.451, "bulk_modulus_gpa": 57.275, "shear_modulus_gpa": 34.915, "failures": [], "structure_from_the_learned_potential": {"cubic_cell_side_angstrom": 11.175, "positions_angstrom": {"Al": [[3.676, 4.182, 8.536], [7.257, 9.744, 0.874], [7.067, 3.018, 8.86], [5.312, 7.065, 0.676], [10.974, 7.757, 5.615], [0.265, 1.876, 4.369], [5.718, 2.235, 3.144], [3.831, 8.761, 9.624], [5.354, 2.224, 6.587], [1.991, 8.87, 0.939], [3.226, 4.096, 5.646], [9.161, 5.669, 5.899], [2.522, 8.945, 3.971], [0.533, 4.872, 4.052], [0.402, 0.265, 1.655], [6.493, 5.331, 4.905]], "Hf": [[6.018, 6.078, 9.238], [8.706, 0.376, 2.846], [8.001, 8.225, 6.933], [8.004, 2.312, 5.184], [4.381, 10.672, 1.336], [3.895, 6.007, 3.344], [8.799, 1.661, 11.103]], "O": [[4.77, 4.929, 5.079], [6.074, 6.196, 3.365], [10.053, 1.187, 1.448], [1.383, 0.93, 3.1], [2.461, 4.991, 7.214], [10.933, 5.419, 2.34], [0.874, 8.28, 3.956], [7.677, 4.855, 9.206], [2.682, 10.125, 5.279], [3.181, 9.546, 11.04], [7.456, 2.0, 3.052], [4.028, 7.197, 1.739], [10.61, 5.961, 4.904], [5.555, 0.452, 6.845], [11.127, 9.571, 6.23], [5.324, 3.751, 2.345], [1.405, 1.35, 0.479], [4.681, 5.701, 7.931], [8.409, 9.21, 10.728], [2.726, 4.938, 1.78], [0.769, 3.252, 3.19], [8.864, 9.72, 8.043], [7.084, 3.011, 0.142], [7.487, 6.492, 5.801], [6.392, 9.139, 6.025], [5.871, 10.183, 10.921], [2.848, 9.639, 2.362], [9.035, 5.957, 0.206], [8.0, 4.302, 4.862], [7.635, 0.092, 4.847], [10.607, 10.552, 3.097], [5.05, 7.627, 10.212], [6.671, 1.255, 9.405], [7.756, 0.32, 0.979], [9.772, 3.556, 0.298], [5.938, 9.982, 2.28], [9.625, 4.539, 7.221], [9.689, 7.207, 6.835], [5.828, 2.186, 4.9], [3.262, 5.331, 10.14], [1.53, 7.248, 0.457], [0.812, 1.051, 5.892], [8.633, 6.726, 2.788], [1.266, 7.353, 6.504], [9.347, 1.838, 6.665], [0.191, 3.425, 5.441], [2.263, 5.179, 4.446], [4.468, 1.096, 2.595], [3.078, 2.651, 4.507], [2.728, 7.862, 8.619], [9.841, 0.347, 9.929], [8.416, 9.456, 2.356], [4.058, 1.054, 11.079], [3.614, 7.657, 4.312], [4.388, 10.194, 8.718], [8.893, 2.798, 9.278], [9.547, 8.45, 4.547], [5.897, 5.461, 0.175], [7.093, 7.499, 8.44], [3.918, 3.058, 7.032], [5.408, 3.76, 9.32], [2.597, 2.924, 9.521], [9.704, 1.696, 4.114], [6.775, 7.875, 1.24], [0.553, 9.858, 0.866], [6.885, 2.878, 7.104]], "Te": [[6.221, 10.624, 9.032], [2.526, 2.489, 2.703], [9.16, 5.009, 1.898], [1.822, 5.409, 0.187], [7.15, 7.885, 3.147], [9.47, 4.671, 9.872], [1.424, 10.594, 6.61], [10.701, 2.983, 7.182], [5.3, 3.605, 0.327], [5.831, 10.696, 5.173], [2.997, 6.913, 6.971], [2.46, 1.142, 10.094], [9.849, 9.66, 9.649], [10.408, 8.648, 2.855]]}}, "structure_relaxed_by_dft": {"cubic_cell_side_angstrom": 11.163, "positions_angstrom": {"Al": [[3.666, 4.18, 8.524], [7.256, 9.719, 0.891], [7.057, 3.014, 8.856], [5.321, 7.068, 0.663], [10.968, 7.735, 5.6], [0.259, 1.863, 4.38], [5.72, 2.25, 3.133], [3.844, 8.756, 9.593], [5.345, 2.228, 6.568], [1.972, 8.884, 0.902], [3.217, 4.091, 5.634], [9.151, 5.657, 5.893], [2.512, 8.926, 3.943], [0.53, 4.861, 4.041], [0.388, 0.283, 1.636], [6.487, 5.316, 4.899]], "Hf": [[5.999, 6.055, 9.226], [8.689, 0.372, 2.847], [8.008, 8.208, 6.931], [7.993, 2.303, 5.187], [4.38, 10.66, 1.33], [3.897, 5.982, 3.322], [8.772, 1.668, 11.108]], "O": [[4.766, 4.908, 5.063], [6.074, 6.184, 3.359], [10.031, 1.211, 1.463], [1.373, 0.928, 3.093], [2.452, 4.998, 7.199], [10.914, 5.404, 2.34], [0.864, 8.25, 3.929], [7.667, 4.841, 9.236], [2.665, 10.098, 5.258], [3.19, 9.532, 11.008], [7.457, 2.002, 3.047], [4.03, 7.17, 1.717], [10.6, 5.946, 4.898], [5.541, 0.458, 6.806], [11.099, 9.562, 6.168], [5.317, 3.776, 2.35], [1.38, 1.392, 0.47], [4.669, 5.699, 7.903], [8.417, 9.199, 10.739], [2.712, 4.938, 1.755], [0.764, 3.239, 3.191], [8.872, 9.689, 8.058], [7.053, 2.999, 0.189], [7.478, 6.484, 5.786], [6.398, 9.15, 6.058], [5.874, 10.179, 10.918], [2.827, 9.633, 2.339], [9.034, 5.943, 0.224], [8.003, 4.295, 4.86], [7.597, 0.086, 4.834], [10.595, 10.524, 3.072], [5.068, 7.63, 10.188], [6.637, 1.268, 9.413], [7.744, 0.31, 0.988], [9.75, 3.565, 0.317], [5.928, 9.954, 2.283], [9.607, 4.519, 7.21], [9.693, 7.186, 6.831], [5.828, 2.203, 4.886], [3.273, 5.328, 10.129], [1.539, 7.245, 0.447], [0.82, 1.026, 5.891], [8.619, 6.719, 2.784], [1.275, 7.364, 6.508], [9.341, 1.844, 6.675], [0.186, 3.414, 5.451], [2.263, 5.167, 4.427], [4.486, 1.104, 2.573], [3.058, 2.64, 4.5], [2.764, 7.846, 8.583], [9.78, 0.345, 9.918], [8.402, 9.436, 2.38], [4.012, 1.043, 11.062], [3.62, 7.647, 4.276], [4.413, 10.204, 8.716], [8.883, 2.804, 9.292], [9.539, 8.423, 4.527], [5.894, 5.453, 0.183], [7.116, 7.457, 8.439], [3.912, 3.061, 7.021], [5.402, 3.769, 9.312], [2.592, 2.917, 9.498], [9.689, 1.677, 4.129], [6.779, 7.861, 1.249], [0.55, 9.889, 0.805], [6.883, 2.87, 7.096]], "Te": [[6.232, 10.619, 9.054], [2.506, 2.482, 2.705], [9.145, 5.002, 1.91], [1.823, 5.412, 0.167], [7.135, 7.865, 3.152], [9.455, 4.666, 9.881], [1.41, 10.55, 6.589], [10.689, 2.984, 7.187], [5.288, 3.618, 0.348], [5.809, 10.662, 5.17], [3.004, 6.903, 6.938], [2.426, 1.149, 10.083], [9.845, 9.651, 9.662], [10.387, 8.631, 2.849]]}}, "run_times": ["melt and quench on the learned potential PET-MAD-S 1.6 (with VASP's single points, to correct its pressure), 6 runs (98 to 103 atoms): 7,866 to 8,951 s each on 4 vCPUs (AMD EPYC).", "r²SCAN+rVV10 relaxation in VASP, 6 runs (98 to 103 atoms): 438 to 699 s each on 16 vCPUs (AMD EPYC).", "r²SCAN response to a field in VASP, 4 runs (98 to 103 atoms): 1,277 to 3,843 s each on 16 vCPUs (AMD EPYC).", "r²SCAN+rVV10 force constants in VASP, 4 runs (98 to 103 atoms): 523 to 753 s each on 16 vCPUs (AMD EPYC).", "r²SCAN+rVV10 elastic constants in VASP, 6 runs (98 to 103 atoms): 834 to 1,825 s each on 16 vCPUs (AMD EPYC).", "HSE06 levels in VASP, 4 runs (98 to 103 atoms): 174 to 244 s each on 16 vCPUs (AMD EPYC).", "r²SCAN optical spectrum in VASP, 4 runs (98 to 103 atoms): 506 to 830 s each on 16 vCPUs (AMD EPYC).", "r²SCAN response to a field in VASP (again, by damped steps, as the Born charges had missed their sum rule) (103 atoms): 2,700 s on 16 vCPUs (AMD EPYC).", "r²SCAN response to a field in VASP (again, by damped steps, as the Born charges had missed their sum rule), with no result: 2,657 s on 16 vCPUs (AMD EPYC)."]}